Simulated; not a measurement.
{"formula": "Li3Ta12O31", "space_group": "Pm", "property": "Bader charges", "method": {"name": "r²SCAN, with Bader's analysis of the density", "program": "our DFT code", "known_error": "In our tests on over 100 crystals, our DFT code's and VASP's mean charges of an element differed by 0.01 e in the median, and by about 0.3 e at most, in perchlorates, where our DFT code's match a calculation with all the electrons."}, "notes": ["Sites are numbered by element in the order of the structure's list, and are given only where an element's atoms differ by 0.05 e or more.", "A Bader charge is not an oxidation state: in a salt it's usually smaller, and in an alloy it also counts how the atoms share the space.", "Our own script averages the atoms' charges, and gives any maximum of the density on a bond between two like atoms of a non-metal or metalloid to those atoms.", "Electrons between the atoms, as in an electride, count as an atom's unless the density has a maximum there.", "The values leave out spin–orbit coupling."], "structure": {"cell": {"a": 8.974, "b": 3.874, "c": 16.893, "beta": 90.07}, "sites": [["Li", "1a", 0, 0, 0], ["Li", "1a", 0.0017, 0, 0.2299], ["Li", "1a", 0.3082, 0, 0.5029], ["Ta", "1b", 0.112, 0.5, 0.1146], ["Ta", "1b", 0.2027, 0.5, 0.6176], ["Ta", "1b", 0.3413, 0.5, 0.3054], ["Ta", "1b", 0.3431, 0.5, 0.923], ["Ta", "1b", 0.4766, 0.5, 0.114], ["Ta", "1b", 0.5514, 0.5, 0.4946], ["Ta", "1b", 0.5537, 0.5, 0.7327], ["Ta", "1b", 0.7576, 0.5, 0.2346], ["Ta", "1b", 0.758, 0.5, 0.9953], ["Ta", "1b", 0.8398, 0.5, 0.6141], ["Ta", "1b", 0.9689, 0.5, 0.4246], ["Ta", "1b", 0.9702, 0.5, 0.8072], ["O", "1a", 0.0947, 0, 0.1143], ["O", "1a", 0.2092, 0, 0.608], ["O", "1a", 0.3278, 0, 0.2984], ["O", "1a", 0.3429, 0, 0.9258], ["O", "1a", 0.4712, 0, 0.1133], ["O", "1a", 0.5323, 0, 0.4998], ["O", "1a", 0.7827, 0, 0.2303], ["O", "1a", 0.7823, 0, 0.9997], ["O", "1a", 0.8377, 0, 0.617], ["O", "1a", 0.9776, 0, 0.8023], ["O", "1a", 0.9833, 0, 0.4286], ["O", "1b", 0.0241, 0.5, 0.5416], ["O", "1b", 0.0274, 0.5, 0.6896], ["O", "1b", 0.1527, 0.5, 0.8701], ["O", "1b", 0.1561, 0.5, 0.3647], ["O", "1b", 0.2864, 0.5, 0.0391], ["O", "1b", 0.288, 0.5, 0.1869], ["O", "1b", 0.3352, 0.5, 0.5256], ["O", "1b", 0.353, 0.5, 0.6976], ["O", "1b", 0.4891, 0.5, 0.3865], ["O", "1b", 0.4933, 0.5, 0.8381], ["O", "1b", 0.5423, 0.5, 0.2338], ["O", "1b", 0.5428, 0.5, 0.9943], ["O", "1b", 0.6065, 0.5, 0.6163], ["O", "1b", 0.7055, 0.5, 0.1148], ["O", "1b", 0.7687, 0.5, 0.7346], ["O", "1b", 0.7693, 0.5, 0.4962], ["O", "1b", 0.8216, 0.5, 0.3426], ["O", "1b", 0.8211, 0.5, 0.8874], ["O", "1b", 0.9788, 0.5, 0.0252], ["O", "1b", 0.9794, 0.5, 0.204]], "relaxed_in": "r²SCAN", "starting_structure": "a calculated one from the Alexandria database"}, "values": {"mean_charges_e": {"Li": 0.91, "Ta": 3.02, "O": -1.26}, "charges_of_unlike_sites_e": {"Ta1": 3.06, "Ta2": 3.08, "Ta3": 3.07, "Ta4": 3.08, "Ta5": 3.04, "Ta6": 3.08, "Ta7": 2.42, "Ta8": 3.08, "Ta9": 3.08, "Ta10": 3.05, "Ta11": 3.07, "Ta12": 3.08, "O1": -1.32, "O2": -1.28, "O3": -1.23, "O4": -1.21, "O5": -1.2, "O6": -1.27, "O7": -1.28, "O8": -1.28, "O9": -1.2, "O10": -1.22, "O11": -1.23, "O12": -1.28, "O13": -1.27, "O14": -1.22, "O15": -1.24, "O16": -1.28, "O17": -1.28, "O18": -1.35, "O19": -1.21, "O20": -1.2, "O21": -1.19, "O22": -1.26, "O23": -1.26, "O24": -1.28, "O25": -1.28, "O26": -1.27, "O27": -1.26, "O28": -1.2, "O29": -1.19, "O30": -1.35, "O31": -1.35}, "mean_basin_volumes_Å3": {"Li": 3.6, "Ta": 9.9, "O": 14.7}}, "ground_state": {"method": "r²SCAN", "program": "our DFT code", "energy_above_hull_meV_per_atom": 61, "magnetic_order": "none"}, "run_times": {"this_property": ["Our DFT code, r²SCAN single point with Bader charges (46 atoms, 144 k-points): 1.7 min on 16 vCPUs (AMD EPYC)."]}}